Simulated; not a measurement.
{"formula": "Cs2RbPbF6", "space_group": "R-3m", "property": "relaxed structure and formation energy", "method": {"name": "r²SCAN", "program": "dft", "known_error": "On oxides and halides in our tests, it missed measured formation enthalpies by 0.07 eV per atom and volumes by 1% on average. Its competing phases and elements may have used any of our builds. Put on one zero, their energies agreed within 0.13 meV per atom in nine of ten, but about one magnetic run in fifty ended in another state."}, "notes": ["A learned potential took the relaxation's first steps, and DFT finished it. No distortion of lower symmetry was looked for, except any that an order of spins or orbitals brings, so the crystal may be unstable against one.", "The values with spin–orbit coupling rest on a further run, with no atom moved. All the others leave it out. In our tests on four compounds of Pb, formation energies lay 0.12 eV per atom below measured enthalpies on average without the coupling, and 0.03 below with it.", "The hull is built from a list of measured and predicted phases of these elements, in the same method. Most of those were relaxed by a learned potential and then loosely by DFT, which in a few left the potential's cell as it was.", "Without spin–orbit coupling, which lowers free atoms of Tl, Pb, Bi and Po, the cohesive energy is too high.", "A label such as Cs1 counts that element's sites, in the structure's order.", "The formation energy is relative to bcc Cs, bcc Rb, fcc Pb and F₂ molecules.", "The gap of a halide in r²SCAN is typically 25 to 35% too narrow, by our tests."], "structure": {"cell": {"a": 6.893, "c": 35.637}, "sites": [["Cs", "6c", 0, 0, 0.1429], ["Cs", "6c", 0, 0, 0.2647], ["Rb", "6c", 0, 0, 0.4046], ["Pb", "3a", 0, 0, 0], ["Pb", "3b", 0, 0, 0.5], ["F", "18h", 0.1405, 0.8595, 0.0341], ["F", "18h", 0.1651, 0.8349, 0.4595]], "relaxed_in": "r²SCAN", "before_relaxation": {"source": "a calculated one from the Alexandria database", "space_group": "R-3m", "cell": {"a": 7.053, "c": 35.945}, "sites": [["Cs", "6c", 0, 0, 0.1434], ["Cs", "6c", 0, 0, 0.263], ["Rb", "6c", 0, 0, 0.4035], ["Pb", "3a", 0, 0, 0], ["Pb", "3b", 0, 0, 0.5], ["F", "18h", 0.1399, 0.8601, 0.0343], ["F", "18h", 0.1634, 0.8366, 0.4594]]}}, "values": {"formation_energy_eV_per_atom": -2.692, "energy_above_hull_meV_per_atom": 40, "cohesive_energy_eV_per_atom": 3.71, "band_gap_eV": 1.72, "gap_is_direct": false, "least_direct_gap_eV": 1.77, "density_g_per_cm3": 4.57, "volume_Å3_per_atom": 24.44, "magnetic_order": "none", "formation_energy_with_spin_orbit_eV_per_atom": -2.66, "band_gap_with_spin_orbit_eV": 1.73, "least_direct_gap_with_spin_orbit_eV": 1.78, "dimensions_of_bonding": 3, "is_polar": false, "nearest_neighbours_Å": {"Pb–F": 2.07, "Rb–F": 2.66, "Cs–F": 2.87}, "neighbours": {"Cs1": "9 F (3 at 3.05 and 6 at 3.50 Å)", "Cs2": "9 F (3 at 2.87 and 6 at 3.67 Å) [3 more F at 4.32 Å]", "Rb": "6 F (3 at 2.66 and 3 at 2.78 Å) [RbF₆ octahedron, angles 76 to 97°]", "Pb1": "6 F at 2.07 Å [PbF₆ octahedron]", "Pb2": "6 F at 2.44 Å [PbF₆ octahedron]", "F1": "1 Pb at 2.07 Å, 1 Rb at 2.66 Å and 2 Cs at 3.67 Å", "F2": "1 Pb at 2.44 Å, 1 Rb at 2.78 Å and 4 Cs (1 at 2.87, 1 at 3.05 and 2 at 3.50 Å)"}, "shortest_distances_of_other_pairs_Å": {"Rb–Pb": 3.4, "Cs–Rb": 3.98}, "lowest_mixture_of_other_formulas": [{"formula": "Cs2PbF6", "space_group": "P-3m1", "share_of_atoms": 0.45, "formation_energy_eV_per_atom": -2.656, "structure_is_by_analogy": true}, {"formula": "Rb3PbF5", "space_group": "Pnma", "share_of_atoms": 0.3, "formation_energy_eV_per_atom": -2.786, "structure_is_by_analogy": true}, {"formula": "CsF", "space_group": "Fm-3m", "share_of_atoms": 0.167, "formation_energy_eV_per_atom": -2.856, "structure_is_from": "the Materials Project"}, {"formula": "CsPbF3", "space_group": "Pnma", "share_of_atoms": 0.083, "formation_energy_eV_per_atom": -2.709, "structure_is_by_analogy": true}], "energy_above_that_mixture_meV_per_atom": 40}, "notes_on_the_results": {"notes": ["Another structure of this formula, one from the Materials Project in space group Fm-3m, lies 7 meV per atom above the crystal.", "No moments survive from a start with parallel spins.", "The band gap is indirect, from a point near k = (0.33, 0.33, 0.33) to the zone-boundary point k = (0, 0, 1.5). The least direct gap lies at the zone-boundary point k = (0, 0, 1.5). Here k is in the reciprocal axes of the conventional cell."]}, "run_times": {"relaxation_and_ground_state": ["The learned potential PET-MAD, first guess at the structure, which DFT may not use (20 atoms): 8 s on 4 vCPUs (AMD EPYC).", "r²SCAN single point, 3 runs (20 atoms): from 15 s (16 k-points) to 43 s (108 k-points) on 4 vCPUs (Intel Xeon), summing to 82 s.", "r²SCAN relaxation (20 atoms, 25 k-points, 6 steps): 14 s on 16 vCPUs (Intel Xeon).", "r²SCAN single point with band energies (20 atoms, 25 k-points, bands at 28 k-points): 10 s on 16 vCPUs (Intel Xeon).", "r²SCAN single point with band energies (20 atoms, 25 k-points, bands at 19 k-points): 23 s on 4 vCPUs (Intel Xeon).", "r²SCAN+SOC single point with band energies (20 atoms, 16 k-points, bands at 9 k-points): 20 s on 16 vCPUs (Intel Xeon).", "Together these used 19 vCPU-minutes."]}}